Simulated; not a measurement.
{"formula": "C6H5AgN2S", "space_group": "P2_12_12_1", "property": "relaxed structure and formation energy", "method": {"name": "r²SCAN+rVV10", "program": "dft", "known_error": "On molecular and organic crystals with hydrogen in our tests, none with a Hubbard U, it put 14 formation energies 0.1 eV per atom below their measured enthalpies, and made volumes 5% too small, on average. Its competing phases and elements may have used any of our builds. Put on one zero, their energies agreed within 0.13 meV per atom in nine of ten, but about one magnetic run in fifty ended in another state."}, "notes": ["The hull is built from a list of measured and predicted phases of these elements, in the same method. Most of those were relaxed by a learned potential and then loosely by DFT, which in a few left the potential's cell as it was.", "In our tests the cohesive energies of 22 transition metals missed by 0.4 eV per atom on average, and a compound carries its elements' errors in proportion.", "The formation energy leaves out zero-point energy, which matters with so much hydrogen.", "An organic compound can lie far above the hull and still keep, since its bonds change only over high barriers.", "The groups are judged by their atoms' distances, and leave out bonds to metals.", "A label such as C1 counts that element's sites, in the structure's order.", "The formation energy is relative to fcc Ag, graphite, N₂ molecules, H₂ molecules and orthorhombic S₈.", "r²SCAN+rVV10 puts Cu's and Ag's filled d levels too high, so such a compound's gap is typically 0.6 to 1.1 eV too narrow, and can close."], "structure": {"cell": {"a": 3.853, "b": 10.868, "c": 17.495}, "sites": [["Ag", "4a", 0.1868, 0.22, 0.2719], ["C", "4a", 0.1061, 0.9101, 0.4469], ["C", "4a", 0.1018, 0.9796, 0.3803], ["C", "4a", 0.1126, 0.9215, 0.0091], ["C", "4a", 0.1274, 0.8584, 0.9403], ["C", "4a", 0.212, 0.4825, 0.8127], ["C", "4a", 0.2511, 0.9603, 0.5124], ["N", "4a", 0.2148, 0.5901, 0.8094], ["N", "4a", 0.2315, 0.0939, 0.3769], ["H", "4a", -0.0041, 0.8183, 0.4467], ["H", "4a", -0.0106, 0.9438, 0.3279], ["H", "4a", -0.0038, 0.8796, 0.0591], ["H", "4a", 0.0231, 0.766, 0.9349], ["H", "4a", 0.2575, 0.9087, 0.5654], ["S", "4a", 0.2066, 0.3316, 0.8208]], "relaxed_in": "r²SCAN+rVV10", "before_relaxation": {"source": "a measured one from the Crystallography Open Database", "space_group": "P2_12_12_1", "cell": {"a": 4.022, "b": 10.975, "c": 17.809}, "sites": [["Ag", "4a", 0.2312, 0.2028, 0.272], ["C", "4a", 0.1174, 0.9035, 0.4467], ["C", "4a", 0.1246, 0.9708, 0.3821], ["C", "4a", 0.1434, 0.9285, 0.01], ["C", "4a", 0.1464, 0.8665, 0.9426], ["C", "4a", 0.2326, 0.4973, 0.8078], ["C", "4a", 0.2382, 0.9552, 0.5122], ["N", "4a", 0.2257, 0.6022, 0.8058], ["N", "4a", 0.2463, 0.0848, 0.3795], ["H", "4a", 0.0322, 0.8237, 0.4467], ["H", "4a", 0.0411, 0.936, 0.3377], ["H", "4a", 0.0612, 0.8911, 0.0537], ["H", "4a", 0.0681, 0.7858, 0.9417], ["H", "4a", 0.2385, 0.9108, 0.5573], ["S", "4a", 0.2354, 0.3465, 0.815]]}}, "values": {"formation_energy_eV_per_atom": 0.065, "energy_above_hull_meV_per_atom": 253, "cohesive_energy_eV_per_atom": 4.85, "band_gap_eV": 2.55, "gap_is_direct": false, "least_direct_gap_eV": 2.75, "density_g_per_cm3": 2.22, "volume_Å3_per_atom": 12.21, "magnetic_order": "none", "covalent_groups_of_non_metals_per_formula_unit": {"C5H5N": 1, "CNS": 1}, "dimensions_of_bonding": 2, "is_polar": false, "nearest_neighbours_Å": {"C–H": 1.08, "C–N": 1.17, "C–S": 1.65, "Ag–N": 2.2}, "neighbours": {"Ag": "2 N at 2.20 and 2.30 Å and 2 S at 2.52 and 2.64 Å [AgN₂S₂ tetrahedron, angles 97 to 122°]", "C1, C3 and C6": "1 H at 1.08 Å and 2 C at 1.39 Å (C–C–C 119°)", "C2 and C4": "1 H at 1.09 Å, 1 N at 1.34 Å and 1 C at 1.39 Å (N–C–C 123°)", "C5": "1 N at 1.17 Å and 1 S at 1.65 Å (N–C–S 178°)", "N1": "1 C at 1.17 Å and 1 Ag at 2.20 Å (C–N–Ag 162°)", "N2": "2 C at 1.34 Å (118° apart) and 1 Ag at 2.30 Å", "H1, H2, H3, H4 and H5": "1 C at 1.08 to 1.09 Å", "S": "1 C at 1.65 Å and 2 Ag at 2.52 and 2.64 Å"}, "shortest_distances_of_other_pairs_Å": {"Ag–Ag": 3.85}, "lowest_mixture_of_other_formulas": [{"formula": "(NH4)2S", "space_group": "Fm-3m", "share_of_atoms": 0.367, "formation_energy_eV_per_atom": -0.377, "structure_is_from": "OQMD"}, {"formula": "C", "share_of_atoms": 0.367}, {"formula": "C3H6N6", "space_group": "P2_1/c", "share_of_atoms": 0.167, "formation_energy_eV_per_atom": -0.23}, {"formula": "Ag2S", "space_group": "P2_1/c", "share_of_atoms": 0.1, "formation_energy_eV_per_atom": -0.107, "structure_is_from": "the Materials Project"}], "energy_above_that_mixture_meV_per_atom": 253}, "measured": ["Measured at 210 K: a = 4.022 Å, b = 10.975 Å and c = 17.809 Å (Krautscheid et al., Journal of the Chemical Society, Dalton Transactions, 1998; COD 7702329). The relaxed volume is 6.8% smaller. In the measured cell, the relaxed fractional coordinates put the farthest atom 0.31 Å from its measured place."], "notes_on_the_results": {"notes": ["DFT reaches this structure both by itself and after a learned potential has taken the relaxation's first steps. No distortion of lower symmetry was looked for, except any that an order of spins or orbitals brings, so the crystal may be unstable against one.", "Its volume ends 7% smaller than in the measured structure from which it began. The calculation leaves out thermal and zero-point expansion.", "Through its 2 N and 2 S, Ag shares corners with 2 Ag (Ag–S–Ag 97°). That count leaves out C.", "The strongest bonds, judged by their lengths, form layers, and the shortest contact between those is H–H at 2.42 Å. Between atoms other than H it is C–N at 3.53 Å.", "No other structure of this formula was found to lie lower.", "No moments survive from a start with parallel spins.", "The band gap is indirect, from Γ to the zone-boundary point k = (0.5, 0, 0). The least direct gap lies at Γ. Here k is in the reciprocal axes of the conventional cell."]}, "run_times": {"relaxation_and_ground_state": ["The learned potential PET-MAD, first guess at the structure, which DFT may not use (60 atoms): 27 s on 4 vCPUs (AMD EPYC).", "r²SCAN+rVV10 single point, 2 runs (60 atoms, spin-polarised): 21 s (12 k-points) and 22 s (16 k-points) on 16 vCPUs.", "r²SCAN+rVV10 relaxation, 4 runs (60 atoms): from 15 s (16 k-points, 2 steps) to 48 s (12 k-points, 12 steps) on 16 vCPUs (AMD EPYC), summing to 2.2 min.", "r²SCAN+rVV10 single point with band energies, 2 runs (60 atoms, 16 k-points): 38 s (bands at 46 k-points) and 40 s (bands at 15 k-points) on 16 vCPUs.", "Together these used 70 vCPU-minutes."]}}